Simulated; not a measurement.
{"formula": "SrZnO2", "space_group": "P3_121", "property": "infrared spectrum", "method": {"name": "r²SCAN, from the harmonic vibrations at Γ and the Born charges", "program": "dft", "known_error": "In our tests of r²SCAN on 200 measured infrared and Raman lines of 41 crystals, half of the frequencies were within 1.6% and nine in ten within 7%, soft ones worst, but no intensity was compared with a measurement."}, "notes": ["By symmetry, the optical modes are 5A1, seen in Raman spectra alone; 6A2, seen in infrared spectra alone; and 11E, seen in both Raman and infrared spectra.", "Only a few kinds of bond are examined in naming a mode's motion, so it may also stretch others.", "The lines are at their harmonic, transverse frequencies. Stability away from Γ wasn't calculated. Intensities are areas, averaged over directions and for a mole of the formula as it's written. A relative one has the largest as 100, and is null where symmetry forbids the line. Brackets give the direction of the field that is absorbed. Only the main shares of the kinetic energy are given.", "The remaining notes are on the crystal's structure and ground state.", "The gap in r²SCAN is typically 20 to 30% too narrow, by our tests."], "values": {"infrared_active_lines": 17, "strongest_line_cm-1": 299, "its_intensity_km_per_mol": 679, "total_intensity_km_per_mol": 2106, "highest_polar_longitudinal_frequency_cm-1": 644, "lines": [{"frequency_cm-1": 47, "symmetry": "E (⊥ c)", "relative_intensity": 4, "raman_active": true, "kinetic_energy": "Sr 64%, O 21%, Zn 15%"}, {"frequency_cm-1": 127, "symmetry": "E (⊥ c)", "relative_intensity": 0, "raman_active": true, "kinetic_energy": "Sr 67%, Zn 28%"}, {"frequency_cm-1": 134, "symmetry": "A2 (∥ c)", "relative_intensity": 5, "raman_active": false, "kinetic_energy": "Sr 81%"}, {"frequency_cm-1": 136, "symmetry": "A1", "relative_intensity": null, "raman_active": true, "kinetic_energy": "Zn 51%, Sr 46%"}, {"frequency_cm-1": 140, "symmetry": "A1", "relative_intensity": null, "raman_active": true, "kinetic_energy": "Sr 52%, Zn 43%"}, {"frequency_cm-1": 151, "symmetry": "E (⊥ c)", "relative_intensity": 2, "raman_active": true, "kinetic_energy": "Zn 58%, Sr 33%"}, {"frequency_cm-1": 156, "symmetry": "A2 (∥ c)", "relative_intensity": 5, "raman_active": false, "kinetic_energy": "Sr 49%, Zn 41%"}, {"frequency_cm-1": 197, "symmetry": "E (⊥ c)", "relative_intensity": 18, "raman_active": true, "kinetic_energy": "Sr 45%, Zn 40%, O 15%"}, {"frequency_cm-1": 212, "symmetry": "E (⊥ c)", "relative_intensity": 1, "raman_active": true, "kinetic_energy": "Zn 49%, Sr 26%, O 25%"}, {"frequency_cm-1": 231, "symmetry": "A2 (∥ c)", "relative_intensity": 0, "raman_active": false, "kinetic_energy": "Zn 81%"}, {"frequency_cm-1": 248, "symmetry": "E (⊥ c)", "relative_intensity": 0, "raman_active": true, "kinetic_energy": "O 76%"}, {"frequency_cm-1": 251, "symmetry": "A2 (∥ c)", "relative_intensity": 55, "raman_active": false, "kinetic_energy": "O 81%"}, {"frequency_cm-1": 273, "symmetry": "A1", "relative_intensity": null, "raman_active": true, "kinetic_energy": "O 98%"}, {"frequency_cm-1": 299, "symmetry": "E (⊥ c)", "relative_intensity": 100, "raman_active": true, "kinetic_energy": "O 75%, Zn 22%"}, {"frequency_cm-1": 302, "symmetry": "A2 (∥ c)", "relative_intensity": 14, "raman_active": false, "kinetic_energy": "O 90%"}, {"frequency_cm-1": 315, "symmetry": "E (⊥ c)", "relative_intensity": 4, "raman_active": true, "kinetic_energy": "O 78%, Zn 21%"}, {"frequency_cm-1": 321, "symmetry": "A1", "relative_intensity": null, "raman_active": true, "kinetic_energy": "O 99%"}, {"frequency_cm-1": 355, "symmetry": "E (⊥ c)", "relative_intensity": 2, "raman_active": true, "kinetic_energy": "O 91%"}, {"frequency_cm-1": 530, "symmetry": "E (⊥ c)", "relative_intensity": 76, "raman_active": true, "kinetic_energy": "O 91%", "motion": "stretches Zn–O"}, {"frequency_cm-1": 532, "symmetry": "A1", "relative_intensity": null, "raman_active": true, "kinetic_energy": "O 95%", "motion": "stretches Zn–O"}, {"frequency_cm-1": 577, "symmetry": "A2 (∥ c)", "relative_intensity": 22, "raman_active": false, "kinetic_energy": "O 89%", "motion": "stretches Zn–O"}, {"frequency_cm-1": 642, "symmetry": "E (⊥ c)", "relative_intensity": 1, "raman_active": true, "kinetic_energy": "O 96%", "motion": "stretches Zn–O"}]}, "structure": {"cell": {"a": 5.681, "c": 6.517}, "sites": [["Sr", "3a", 0.3485, 0, "1/3"], ["Zn", "3b", 0.4061, 0, "5/6"], ["O", "6c", 0.0986, 0.6866, 0.9464]], "relaxed_in": "r²SCAN", "starting_structure": "a calculated one from the Alexandria database"}, "ground_state": {"method": "r²SCAN", "program": "dft", "energy_above_hull_meV_per_atom": 27, "magnetic_order": "none"}, "notes_on_the_results": {"notes": ["The Born charges, as means over directions and each element's atoms, are 2.41 for Sr, 1.90 for Zn and −2.15 for O. A line's dipole needn't follow from the mean Born charges, since their principal values run from −2.68 to −1.81 for O.", "The remaining notes are on the crystal's structure and ground state.", "The crystal lies 27 meV per atom above another structure of this formula, a measured one (COD 1540012) in space group Pnma."]}, "run_times": {"this_property": ["r²SCAN DFPT Γ-point phonons, permittivity and Born charges with their ground state (12 atoms, 100 k-points, further k-points of its own for the field's response): 26 s on 16 vCPUs (AMD EPYC)."]}}